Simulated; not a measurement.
{"material": "amorphous SiO₂/largely crystalline HfO₂ with an oxide layer of 50% B and 50% Ca, at 10.9×10¹⁴ cations/cm²", "family": "thinner and thicker dipole layers between amorphous silica and largely crystalline hafnia", "design": {"dopant": "B", "codopant": "Ca", "share": 50, "cations": 12}, "added_cations_1e14_per_cm2": {"B": 5.44, "Ca": 5.44}, "method": "Learned potentials made this structure. NEP89 quenched the two films, and PET-MAD relaxed them, and then, with every mass set to 25 u, melted the middle of the stack at 5000 K, held it at 3200 K for 4.5 ps, cooled it to 1400 K in 9 ps and then to 100 K, and relaxed it. r²SCAN at 500 eV (PAW, Γ point, dipole correction) then relaxed it for up to 12 steps, towards 0.12 eV/Å. Atoms tagged 0 stayed where the potentials put them, and those tagged 2 moved as one body. The undoped stacks' and crystalline oxides' values were calculated beforehand in the DFT code, with the same PAW files. A threshold shift is the vacuum step of a blank, which is the same stack with a layer of HfO₂, less this stack's. The blank's layer has as many cations as this one. What HSE06 adds to the blank is taken from a blank with eight. No cell was tested for whether bonds still join the silica to the hafnia.", "check_against_measurements": "At this dose the method failed its check. With La, Al and Y, mean shifts from the blank were 0.37 V off, where predicting no shift gives 0.29, though the three came out in the measured order. From the stack with no layer, which wasn't the check's zero, they were 0.20 V off. The measured values were interpolated or scaled from other doses, and the other elements and quantities are unchecked at this one. No measured shift was compared for B. No measured shift was compared for Ca.", "limits": "There is no silicon channel, gate metal or fixed charge, and the layer was put at the interface by hand. The potentials have no explicit long-range electrostatics. PET-MAD's energies favour large dipoles more than r²SCAN's do, so it probably exaggerates differences between layers. The slab's free faces can set its gap. The melt's height is fixed by an assumed volume for each oxide, which the added thickness mostly repeats.", "note": "This is one small glass. Its step scatters from glass to glass by 0.6 to 1.2 V, depending on the layer, so only the mean of many is a prediction. A state's shares are as the DFT code divides it among the atoms, and another division would give other shares.", "zero_of_the_shifts": "The blank only adds HfO₂ to HfO₂, which should shift nothing, yet its vacuum step lies 0.41 ± 0.05 V from that of the stack with no layer, for an unknown cause. So the zero of these shifts is unsure by about that much, and those from the blank were mostly more negative than the measured ones.", "threshold_shift_of_all_cells_V": {"mean": -0.853, "standard_error": 0.074, "cells": 128, "mean_from_the_stack_with_no_layer": -0.443}, "r2SCAN": {"vacuum_step_hafnia_less_silica_eV": 0.395, "slab_gap_eV": 3.466, "highest_filled_state_shares": {"O": 0.95, "Si": 0.0, "Hf": 0.04, "B": 0.0, "Ca": 0.01}, "lowest_empty_state_shares": {"O": 0.7, "Si": 0.23, "Hf": 0.02, "B": 0.02, "Ca": 0.03}, "threshold_shift_V": -1.541, "largest_force_left_eV_per_angstrom": 0.115, "dopants": {"B": {"effective_coordination_number": 2.95, "oxygen_bond_angstrom": 1.371, "share_of_its_oxygens_on_Si": 0.19, "share_of_its_oxygens_on_Hf": 0.5}, "Ca": {"effective_coordination_number": 4.7, "oxygen_bond_angstrom": 2.302, "share_of_its_oxygens_on_Si": 0.04, "share_of_its_oxygens_on_Hf": 0.76}}, "Si_O_Si_bridges": 46, "oxygens_on_one_Si": 4, "O_O_bonds": 0}, "structure_from_the_learned_potentials": {"cell_angstrom": [10.5, 10.5, 30.0], "elements": "O Si Si O O Si Si O O Si O O Si O O O O O Si O O O O O O O O O Si O O Si O O O Si Si O O O Si O O O Si O O Si O O Si Si Si O Si O O O O Si O O Si Si Si O Si Si O O O O O O Hf O Hf Hf O O O O Hf Hf O Hf O O O O O O Hf Hf O O Hf Hf O O Hf O O Hf Hf O O O O Hf Hf O O Hf O O Hf O O O O O Hf O O Hf O Hf O Hf O O O O Hf O O O Hf O O O O Hf B Ca O O Ca O O O B Ca O Ca B B O O O O O O O B O Ca B O Ca", "tags": "011101000001011010001111010101010000000011110111101000111001010111011001112211222121221112221211221122122221111211211122121212111222221211221121111111111111111111111111111", "positions_angstrom": [[0.079, 10.281, 7.823], [7.518, 2.036, 11.761], [8.103, 4.827, 11.374], [0.954, 3.817, 10.007], [1.404, 2.57, 7.619], [6.67, 3.121, 9.289], [5.028, 10.358, 7.187], [2.867, 2.865, 5.509], [10.083, 4.404, 7.842], [9.795, 4.608, 6.231], [2.537, 8.238, 8.591], [9.588, 5.349, 11.073], [1.362, 2.436, 5.997], [0.136, 9.966, 12.437], [5.942, 2.004, 12.236], [9.0, 10.304, 5.663], [6.662, 7.296, 10.044], [5.268, 10.115, 8.766], [1.043, 3.939, 8.419], [8.203, 4.44, 5.88], [8.483, 9.205, 9.241], [7.336, 5.801, 12.405], [0.668, 2.003, 12.118], [0.509, 8.705, 10.301], [4.459, 1.349, 6.883], [8.182, 1.61, 16.359], [0.972, 0.906, 5.607], [4.336, 8.327, 10.525], [0.024, 10.211, 6.185], [1.426, 4.547, 12.338], [4.045, 9.175, 6.654], [4.648, 2.056, 11.207], [6.815, 3.069, 7.663], [0.403, 8.743, 5.664], [2.076, 5.134, 8.024], [9.358, 0.05, 8.875], [3.682, 5.298, 8.246], [0.218, 3.483, 5.47], [10.279, 6.094, 5.781], [7.656, 1.917, 5.544], [5.114, 6.88, 10.491], [8.723, 8.272, 11.613], [6.828, 3.665, 14.759], [5.001, 0.402, 15.524], [0.621, 7.326, 6.404], [4.308, 5.666, 9.737], [10.33, 9.563, 16.05], [5.068, 9.758, 10.31], [6.541, 9.682, 11.004], [2.228, 7.192, 6.193], [10.365, 8.466, 11.8], [4.264, 2.882, 6.355], [7.805, 0.562, 6.409], [8.265, 0.832, 7.954], [10.116, 0.831, 11.777], [5.13, 2.786, 9.843], [7.223, 4.499, 10.012], [6.435, 10.212, 6.404], [4.238, 3.925, 7.612], [0.697, 5.127, 10.996], [4.31, 6.599, 7.492], [1.394, 6.357, 10.222], [3.308, 7.849, 7.202], [1.854, 3.005, 12.606], [1.163, 7.669, 9.268], [9.94, 0.808, 10.168], [7.058, 3.302, 6.092], [7.64, 8.575, 10.463], [3.329, 2.67, 11.916], [5.545, 3.432, 5.475], [0.199, 7.421, 7.988], [8.592, 1.015, 12.404], [9.914, 7.366, 20.861], [4.18, 3.784, 20.952], [4.223, 3.783, 23.004], [0.341, 3.785, 24.478], [3.182, 0.43, 19.177], [1.658, 9.235, 16.746], [5.638, 5.538, 22.521], [3.109, 5.532, 22.716], [2.783, 0.281, 24.527], [7.2, 1.653, 19.454], [6.886, 2.032, 24.104], [0.106, 5.405, 20.421], [8.36, 5.533, 22.716], [6.887, 9.031, 24.104], [0.461, 7.34, 12.698], [1.593, 0.334, 20.512], [9.705, 2.23, 18.663], [8.032, 7.281, 24.528], [5.592, 3.786, 24.476], [5.636, 2.035, 22.519], [0.276, 1.882, 20.328], [1.638, 9.03, 24.106], [9.387, 0.417, 20.85], [9.617, 3.613, 20.912], [1.637, 5.531, 24.107], [4.224, 7.283, 23.005], [1.814, 6.611, 20.226], [7.495, 1.982, 10.134], [1.637, 2.032, 24.104], [0.342, 0.285, 24.478], [4.591, 6.743, 20.539], [9.475, 3.782, 23.004], [9.474, 7.284, 23.004], [0.341, 7.287, 24.48], [0.387, 2.036, 22.521], [8.762, 4.199, 16.877], [3.166, 8.912, 19.655], [7.646, 10.163, 19.813], [3.303, 5.208, 19.928], [3.11, 9.032, 22.716], [8.952, 5.456, 19.232], [8.708, 3.094, 15.182], [8.033, 0.281, 24.527], [1.529, 4.004, 19.911], [9.879, 0.71, 17.132], [4.203, 4.867, 18.205], [2.782, 7.279, 24.529], [3.109, 2.034, 22.715], [8.638, 9.984, 18.197], [8.359, 9.033, 22.716], [5.1, 8.264, 19.183], [2.783, 3.782, 24.53], [5.781, 10.145, 18.92], [9.473, 0.283, 23.003], [4.341, 0.633, 20.912], [5.457, 2.307, 20.346], [3.638, 9.001, 15.199], [4.222, 0.283, 23.003], [5.591, 0.287, 24.477], [0.388, 5.537, 22.522], [8.36, 2.034, 22.714], [5.591, 7.286, 24.48], [1.24, 8.617, 20.4], [0.388, 9.036, 22.52], [1.292, 0.671, 17.952], [1.732, 7.365, 16.193], [6.888, 5.531, 24.106], [5.638, 9.036, 22.521], [3.622, 9.995, 17.307], [6.819, 3.934, 20.405], [8.033, 3.781, 24.529], [8.122, 3.576, 18.949], [1.33, 1.695, 14.949], [3.892, 6.805, 15.886], [5.042, 4.671, 16.06], [5.665, 5.692, 14.147], [6.052, 1.317, 17.273], [2.065, 2.642, 14.162], [4.299, 2.021, 18.717], [5.088, 6.417, 12.046], [5.217, 4.378, 17.437], [9.044, 7.676, 18.365], [4.24, 0.455, 11.067], [6.938, 6.069, 20.765], [9.114, 5.342, 16.137], [6.062, 5.953, 12.865], [1.934, 0.531, 15.178], [6.32, 3.69, 17.801], [5.145, 7.441, 17.511], [8.97, 6.611, 16.461], [8.213, 3.435, 12.223], [0.049, 2.012, 15.358], [7.148, 8.15, 19.813], [4.19, 9.949, 16.037], [9.594, 4.947, 14.879], [3.633, 0.274, 13.769], [5.921, 4.61, 15.001], [0.659, 8.624, 18.562], [10.474, 7.228, 14.852]]}, "structure_after_r2SCAN": {"cell_angstrom": [10.5, 10.5, 30.0], "elements": "O Si Si O O Si Si O O Si O O Si O O O O O Si O O O O O O O O O Si O O Si O O O Si Si O O O Si O O O Si O O Si O O Si Si Si O Si O O O O Si O O Si Si Si O Si Si O O O O O O Hf O Hf Hf O O O O Hf Hf O Hf O O O O O O Hf Hf O O Hf Hf O O Hf O O Hf Hf O O O O Hf Hf O O Hf O O Hf O O O O O Hf O O Hf O Hf O Hf O O O O Hf O O O Hf O O O O Hf B Ca O O Ca O O O B Ca O Ca B B O O O O O O O B O Ca B O Ca", "tags": "011101000001011010001111010101010000000011110111101000111001010111011001112211222121221112221211221122122221111211211122121212111222221211221121111111111111111111111111111", "positions_angstrom": [[0.079, 10.281, 7.823], [7.516, 2.028, 11.756], [8.144, 4.808, 11.319], [0.973, 3.807, 10.001], [1.404, 2.57, 7.619], [6.682, 3.101, 9.287], [5.028, 10.358, 7.187], [2.867, 2.865, 5.509], [10.083, 4.404, 7.842], [9.795, 4.608, 6.231], [2.537, 8.238, 8.591], [9.62, 5.339, 11.004], [1.362, 2.436, 5.997], [0.106, 9.932, 12.434], [5.928, 1.999, 12.223], [9.0, 10.304, 5.663], [6.669, 7.282, 10.012], [5.268, 10.115, 8.766], [1.043, 3.939, 8.419], [8.203, 4.44, 5.88], [8.482, 9.201, 9.223], [7.395, 5.791, 12.344], [0.641, 1.987, 12.136], [0.496, 8.672, 10.302], [4.459, 1.349, 6.883], [8.484, 1.583, 16.503], [0.972, 0.906, 5.607], [4.354, 8.299, 10.517], [0.024, 10.211, 6.185], [1.434, 4.499, 12.343], [4.045, 9.175, 6.654], [4.642, 2.04, 11.168], [6.815, 3.069, 7.663], [0.403, 8.743, 5.664], [2.076, 5.134, 8.024], [9.358, 0.05, 8.875], [3.682, 5.298, 8.246], [0.218, 3.483, 5.47], [10.279, 6.094, 5.781], [7.656, 1.917, 5.544], [5.135, 6.855, 10.499], [8.718, 8.247, 11.593], [7.142, 3.604, 14.784], [5.331, 0.383, 15.656], [0.621, 7.326, 6.404], [4.322, 5.651, 9.728], [10.62, 9.483, 16.143], [5.078, 9.733, 10.308], [6.548, 9.656, 10.997], [2.228, 7.192, 6.193], [10.352, 8.431, 11.808], [4.264, 2.882, 6.355], [7.805, 0.562, 6.409], [8.265, 0.832, 7.954], [10.102, 0.807, 11.79], [5.14, 2.77, 9.81], [7.246, 4.487, 9.964], [6.435, 10.212, 6.404], [4.238, 3.925, 7.612], [0.728, 5.115, 11.009], [4.31, 6.599, 7.492], [1.436, 6.336, 10.218], [3.308, 7.849, 7.202], [1.882, 2.948, 12.574], [1.171, 7.65, 9.278], [9.942, 0.794, 10.17], [7.058, 3.302, 6.092], [7.644, 8.555, 10.445], [3.306, 2.69, 11.771], [5.545, 3.432, 5.475], [0.199, 7.421, 7.988], [8.569, 0.985, 12.391], [10.254, 7.374, 20.936], [4.496, 3.78, 21.045], [4.539, 3.788, 23.109], [0.657, 3.79, 24.584], [3.546, 0.377, 19.257], [1.952, 9.174, 16.844], [5.954, 5.543, 22.626], [3.424, 5.538, 22.821], [3.099, 0.286, 24.632], [7.511, 1.615, 19.575], [7.202, 2.037, 24.21], [0.431, 5.402, 20.531], [8.676, 5.538, 22.821], [7.203, 9.036, 24.21], [0.447, 7.288, 12.683], [1.896, 0.33, 20.512], [10.062, 2.184, 18.769], [8.348, 7.286, 24.633], [5.908, 3.791, 24.581], [5.952, 2.041, 22.624], [0.594, 1.9, 20.475], [1.954, 9.035, 24.211], [9.688, 0.419, 20.965], [9.909, 3.614, 21.006], [1.953, 5.536, 24.212], [4.54, 7.288, 23.11], [2.143, 6.584, 20.307], [7.478, 1.945, 10.126], [1.953, 2.037, 24.209], [0.657, 0.29, 24.583], [4.931, 6.674, 20.555], [9.79, 3.788, 23.109], [9.789, 7.289, 23.11], [0.657, 7.292, 24.586], [0.702, 2.041, 22.626], [9.109, 4.164, 16.993], [3.503, 8.876, 19.761], [7.955, 10.132, 19.951], [3.619, 5.172, 19.992], [3.426, 9.037, 22.821], [9.272, 5.433, 19.333], [9.016, 3.046, 15.334], [8.349, 0.286, 24.632], [1.84, 3.964, 20.052], [10.193, 0.646, 17.261], [4.504, 4.806, 18.251], [3.098, 7.284, 24.634], [3.425, 2.039, 22.82], [8.975, 9.945, 18.351], [8.675, 9.038, 22.821], [5.428, 8.208, 19.236], [3.099, 3.787, 24.635], [6.077, 10.112, 19.024], [9.789, 0.288, 23.108], [4.647, 0.626, 21.004], [5.766, 2.301, 20.462], [4.094, 8.929, 15.224], [4.538, 0.288, 23.108], [5.907, 0.292, 24.582], [0.704, 5.542, 22.627], [8.675, 2.039, 22.82], [5.906, 7.291, 24.585], [1.565, 8.599, 20.492], [0.704, 9.041, 22.625], [1.628, 0.57, 17.914], [2.049, 7.328, 16.177], [7.204, 5.536, 24.211], [5.954, 9.041, 22.626], [3.948, 9.881, 17.373], [7.134, 3.914, 20.486], [8.349, 3.786, 24.634], [8.465, 3.542, 19.07], [1.567, 1.57, 14.933], [4.201, 6.72, 15.971], [5.354, 4.579, 16.115], [5.765, 5.486, 14.09], [6.386, 1.272, 17.411], [2.229, 2.526, 14.083], [4.637, 1.99, 18.802], [5.136, 6.362, 12.043], [5.54, 4.324, 17.509], [9.356, 7.636, 18.491], [4.258, 0.436, 11.053], [7.248, 6.04, 20.87], [9.449, 5.305, 16.236], [6.124, 5.856, 12.832], [2.223, 0.429, 15.144], [6.659, 3.672, 17.881], [5.495, 7.39, 17.558], [9.311, 6.574, 16.564], [8.244, 3.416, 12.143], [0.32, 1.901, 15.419], [7.454, 8.122, 19.903], [4.56, 9.862, 16.122], [9.899, 4.899, 14.974], [4.039, 0.239, 13.886], [6.172, 4.49, 15.013], [1.004, 8.56, 18.635], [10.722, 7.251, 14.931]]}, "run_times": ["melt and quench of 2 cells with the learned potential PET-MAD, 64 runs (171 atoms): 2,069 to 6,524 s each on 4 vCPUs (AMD EPYC, Intel Xeon).", "r²SCAN relaxation, 128 runs (171 atoms): 123 to 849 s each on 16 vCPUs (AMD EPYC, Intel Xeon).", "HSE06 single point, 4 runs (171 atoms): 473 to 707 s each on 16 vCPUs (AMD EPYC)."]}